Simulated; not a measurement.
{"formula": "AlGeTe3", "space_group": "Cmc2_1", "property": "Bader charges", "method": {"name": "r²SCAN+rVV10, with Bader's analysis of the density", "program": "our DFT code", "known_error": "In our tests on over 100 crystals, our DFT code's and VASP's mean charges of an element differed by 0.01 e in the median, and by about 0.3 e at most, in perchlorates, where our DFT code's match a calculation with all the electrons."}, "notes": ["Sites are numbered by element in the order of the structure's list, and are given only where an element's atoms differ by 0.05 e or more.", "A Bader charge is not an oxidation state: in a salt it's usually smaller, and in an alloy it also counts how the atoms share the space.", "Our own script averages the atoms' charges, and gives any maximum of the density on a bond between two like atoms of a non-metal or metalloid to those atoms.", "Electrons between the atoms, as in an electride, count as an atom's unless the density has a maximum there.", "The values leave out spin–orbit coupling."], "values": {"mean_charges_e": {"Al": 1.96, "Ge": 0.48, "Te": -0.81}, "charges_of_unlike_sites_e": {"Te1": -0.7, "Te2": -0.72, "Te3": -1.01}, "mean_basin_volumes_Å3": {"Al": 8.8, "Ge": 18.5, "Te": 41.0}}, "structure": {"cell": {"a": 4.061, "b": 21.45, "c": 6.9}, "sites": [["Al", "4a", 0, 0.1241, 0], ["Ge", "4a", 0, 0.3356, 0.0676], ["Te", "4a", 0, 0.0987, 0.3692], ["Te", "4a", 0, 0.2296, 0.8082], ["Te", "4a", 0, 0.4367, 0.3427]], "relaxed_in": "r²SCAN+rVV10", "starting_structure": "a calculated one from the Alexandria database"}, "ground_state": {"method": "r²SCAN+rVV10", "program": "our DFT code", "energy_above_hull_meV_per_atom": 76, "magnetic_order": "none"}, "notes_on_the_results": {"notes": ["The remaining notes are on the crystal's structure and ground state.", "The crystal lies 76 meV per atom above another structure of this formula, one built by analogy with a form of AlSiTe₃, in space group P-31m."]}, "run_times": {"this_property": ["Our DFT code, r²SCAN+rVV10 single point with Bader charges (10 atoms, 288 k-points): 17 s on 16 vCPUs (AMD EPYC)."]}}